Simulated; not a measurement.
{"formula": "Y3CoGa3", "space_group": "C2/m", "property": "orbital make-up of the electronic states", "method": {"name": "r²SCAN, with Löwdin's projections of the states", "program": "our DFT code", "known_error": "In our tests on 61 crystals, our DFT code and VASP agreed within 0.05 eV on a centre and 1 point on a share nine times in ten, but another choice of orbitals often changes a share by 10 to 60% of itself, and typically moves a centre by 0.1 eV, or by 0.3 for an early metal's d and 0.7 for a metal's p."}, "notes": ["Our DFT code projects the states on free atoms' orbitals, made orthogonal by Löwdin's method, and our own script averages over energy, so counts and shares are approximate.", "A shell's centre is the mean energy of the middle 80% of its filled states, over all its element's atoms, and its marks are the means around their 10% and 90% points. Its count includes its share of the bonds, so a formally empty shell has one too.", "Energies are from the Fermi level, and states are counted down to −12 eV, or −17 for Y 4d, Ga 4s and Ga 4p. A shell may have gaps between its marks, so its centre is a mean and needn't be a level. Weight in a distant band can pull a mark far out, and the centre too.", "Densities of states are of both spins, and are converged to about 5%, except beside narrow peaks and in dips. Those at the Fermi level are averaged over about 0.1 eV, so beside a steep edge they take in its tail.", "The rest of the states lies in shells that aren't named, such as most elements' outer s, or in no orbital, as between the atoms. Most metals' empty p shells aren't projected on, so their neighbours' counts and shares take in part of that weight.", "The d shell of Y is wide enough to take in part of the neighbours' states, so its weight in the filled states and at the Fermi level can be too high.", "The remaining notes are on the crystal's structure and ground state.", "r²SCAN puts the magnetic metals Cr, Fe and Co too low in energy beside many of their compounds, so one that has been made can seem unstable, most of all where that element is among its competing phases.", "r²SCAN can give a metal moments that are too large, or that the real one lacks, and can choose the wrong order."], "caution": "The crystal's structure or ground state is in some doubt; see the notes after the results.", "structure": {"cell": {"a": 10.698, "b": 4.287, "c": 14.121, "beta": 110.99}, "sites": [["Y", "4i", 0.0369, 0, 0.385], ["Y", "4i", 0.1014, 0, 0.9225], ["Y", "4i", 0.2476, 0, 0.2314], ["Co", "4i", 0.2575, 0, 0.5918], ["Ga", "4i", 0.3567, 0, 0.4563], ["Ga", "4i", 0.3889, 0, 0.9228], ["Ga", "4i", 0.4552, 0, 0.7616]], "relaxed_in": "r²SCAN", "starting_structure": "a calculated one from the Alexandria database"}, "values": {"filled_shells": {"Y 4d": {"electrons_per_atom": 2.0, "centre_eV": -1.78, "lower_mark_eV": -5.9, "upper_mark_eV": -0.3}, "Co 3d": {"electrons_per_atom": 7.7, "centre_eV": -2.03, "lower_mark_eV": -3.3, "upper_mark_eV": -0.7}, "Ga 4s": {"electrons_per_atom": 1.1, "centre_eV": -6.36, "lower_mark_eV": -8.1, "upper_mark_eV": -3.1}, "Ga 4p": {"electrons_per_atom": 2.5, "centre_eV": -1.93, "lower_mark_eV": -5.1, "upper_mark_eV": -0.5}}, "states_at_the_fermi_level_per_eV_per_atom": 0.59, "mean_states_per_eV_per_atom_in_ranges_from_the_fermi_level": {"−1.5 to 0 eV": 0.94, "−0.3 to 0 eV": 0.64, "0 to 0.3 eV": 0.67, "0 to 1.5 eV": 0.64}, "shares_at_the_fermi_level_percent": {"Y 4d": 54, "Co 3d": 20, "Ga 4p": 20, "Ga 4s": 1, "the rest": 5}, "states_at_the_fermi_level_per_eV_per_atom_of_its_element": {"Y 4d": 0.73, "Co 3d": 0.82, "Ga 4s": 0.016, "Ga 4p": 0.27}}, "ground_state": {"method": "r²SCAN", "program": "our DFT code", "energy_above_hull_meV_per_atom": 42, "magnetic_order": "antiferromagnetic"}, "notes_on_the_results": {"notes": ["Within 1.5 eV of the Fermi level the density of states, per eV and atom and averaged over about 0.1 eV, is highest (1.26) at −0.85 eV. It stays above half of that from −2.98 to −0.18 eV, which reaches beyond those 1.5 eV. Within 1.5 eV of the Fermi level it is lowest (0.54) at the upper end of that range.", "The remaining notes are on the crystal's structure and ground state.", "A non-collinear magnetic order, of which none was calculated, is likely to be lower.", "In its magnetic order, a distortion shifts atoms by up to 0.04 Å, which is averaged out in the structure that is given."]}, "run_times": {"this_property": ["Our DFT code, r²SCAN single point with density of states (28 atoms, 105 k-points, 540-point k-mesh for the density of states, spin-polarised): 14 min on 16 vCPUs (AMD EPYC)."]}}